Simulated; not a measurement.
{"formula": "Ca3WO6", "space_group": "R-3", "property": "Seebeck coefficient against doping and temperature", "of": {"carriers": "electrons"}, "method": {"name": "Boltzmann equation at a constant relaxation time, on r²SCAN's bands with spin–orbit coupling", "program": "The DFT code and BoltzTraP2 26.3.1", "known_error": "In our only tests with gaps over 1 eV in r²SCAN, on three oxides and TiCoSb, whose gaps reach 2.2 eV, it fell short of all 14 measured coefficients, typically by a third."}, "notes": ["BoltzTraP2 interpolated the bands from 91 k-points that symmetry leaves distinct, and misses further points near the edges by about 2 meV.", "Each mass is that of one parabolic band with as many electrons and the same conductivity or Seebeck coefficient.", "The values without an axis are for grains of all orientations side by side.", "While one sign of carrier conducts, the coefficient depends on how the relaxation time changes with energy, and not on its length. The second set of values has scattering in proportion to the density of states, which in doped crystals missed measurements by more, nearly always falling short, and sometimes had the wrong sign.", "The highest power factor is sought among the dopings of 10¹⁷ to 10²¹ per cm³ that give the coefficient the carriers' own sign, and leave the Fermi level within 0.5 eV of the gap.", "Doping only moves the Fermi level in the static crystal's bands, which is crude at 10²¹ per cm³. Phonon drag and polarons are left out, and whether the crystal can be so doped or so heated isn't calculated.", "The remaining notes are on the crystal's structure and ground state.", "In a wide-gap oxide of Ti, V, Nb, Ta, Mo or W, the gap in r²SCAN is typically 0 to 15% below the measured edge of absorption, by our tests."], "structure": {"cell": {"a": 9.358, "c": 10.968}, "sites": [["Ca", "18f", 0.0415, 0.2697, 0.2057], ["W", "3a", 0, 0, 0], ["W", "3b", 0, 0, 0.5], ["O", "18f", 0.0261, 0.1773, 0.896], ["O", "18f", 0.0275, 0.1852, 0.4039]], "relaxed_in": "r²SCAN", "starting_structure": "a calculated one from the Alexandria database"}, "values": {"net_doping_per_cm3": [1e+18, 1e+19, 1e+20, 1e+21], "seebeck_coefficient_microvolt_per_K": {"300 K": [-670, -472, -276, -94], "600 K": [-738, -539, -341, -144], "900 K": [-775, -576, -378, -180]}, "seebeck_coefficient_with_scattering_by_density_of_states_microvolt_per_K": {"300 K": [-608, -410, -216, -40], "600 K": [-691, -493, -295, -100], "900 K": [-737, -539, -340, -142]}, "seebeck_coefficient_by_axis_microvolt_per_K": {"a": {"300 K": [-668, -470, -274, -92], "600 K": [-736, -538, -340, -143], "900 K": [-774, -576, -377, -179]}, "c": {"300 K": [-675, -476, -281, -99], "600 K": [-741, -543, -344, -147], "900 K": [-776, -578, -380, -180]}}, "conductivity_over_relaxation_time_1e18_per_ohm_m_s": {"300 K": [0.011, 0.11, 1.0, 7.8], "600 K": [0.0058, 0.058, 0.57, 4.6], "900 K": [0.0035, 0.035, 0.35, 3.0]}, "conductivity_over_relaxation_time_by_axis_1e18_per_ohm_m_s": {"a": {"300 K": [0.011, 0.11, 1.1, 7.9], "600 K": [0.0059, 0.059, 0.58, 4.6], "900 K": [0.0036, 0.036, 0.35, 3.0]}, "c": {"300 K": [0.0098, 0.098, 0.96, 7.4], "600 K": [0.0055, 0.055, 0.54, 4.4], "900 K": [0.0034, 0.034, 0.33, 2.9]}}, "fermi_level_above_the_conduction_band_bottom_eV": {"300 K": [-0.14, -0.08, -0.02, 0.06], "600 K": [-0.35, -0.23, -0.11, 0.02], "900 K": [-0.59, -0.41, -0.23, -0.04]}, "conductivity_mass_in_electron_masses": {"300 K": [2.6, 2.6, 2.7, 3.6], "600 K": [4.9, 4.9, 5.0, 6.2], "900 K": [8.0, 8.0, 8.1, 9.5]}, "seebeck_mass_in_electron_masses": {"300 K": [3.9, 3.9, 3.9, 3.4], "600 K": [3.3, 3.3, 3.3, 2.9], "900 K": [2.9, 2.9, 2.9, 2.7]}, "highest_power_factor_over_relaxation_time_1e10_W_per_m_K2_s": {"300 K": 10, "600 K": 11, "900 K": 9.7}, "doping_at_that_power_factor_per_cm3": {"300 K": 3e+20, "600 K": 5e+20, "900 K": 8e+20}, "seebeck_coefficient_at_that_power_factor_microvolt_per_K": {"300 K": -176, "600 K": -197, "900 K": -199}, "gap_of_these_bands_eV": 3.74}, "ground_state": {"method": "r²SCAN", "program": "dft", "energy_above_hull_meV_per_atom": 0, "magnetic_order": "none"}, "notes_on_the_results": {"notes": ["The bands have a gap of 3.74 eV, against a gap of 3.81 eV without spin–orbit coupling.", "Within 0.3 eV of their bottom, the conduction bands have minima at the zone-boundary point k = (0.5, 0.5, 0) (3 valleys). Here k is in the reciprocal axes of the conventional cell. Valleys with a barrier of under 15 meV between them count as one."]}, "run_times": {"this_property": ["r²SCAN+SOC single point with band energies, 2 runs (20 atoms, 54 k-points): 21 s (bands at 26 k-points) and 55 s (bands at 97 k-points) on 16 vCPUs (AMD EPYC).", "BoltzTraP2, band interpolation and Boltzmann transport (20 atoms, 22 bands, 91 irreducible k-points): 6 s on 4 vCPUs (AMD EPYC).", "BoltzTraP2, band interpolation and search for valleys (20 atoms, 22 bands, 91 irreducible k-points): 3 s on 4 vCPUs (AMD EPYC).", "Together these used 21 vCPU-minutes."]}}